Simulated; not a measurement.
{"series": "H on O's site in Al2O3, at each charge, as a scatterer of heat", "what_changes": "the charge", "about": "These values are gathered from the members' own records, and the series may have further members that aren't given here. A pair of members is compared in the methods that have both. The methods disagree on it if two put it in opposite orders, each by more than any stated margin, and it's otherwise too close to tell if one is within that margin. Signs are counted likewise. A percentage is null where the mean size is within the margin. Agreement between methods doesn't show that they're right.", "quantities": [{"quantity": "the thermal resistivity that 1e20 defects per cm³ add at 300 K, in m K/kW", "methods_and_checks": ["Each value is from VASP's force constants in that method, our T-matrix for one defect, and phono3py's Boltzmann equation, with our own sum over the three lowest branches. HSE06 and PBEsol take part of their force constants from r²SCAN, so the three aren't independent. Scattering by free carriers is left out, and for dopants that give them the measured added resistivity is typically four times r²SCAN's. For other impurities r²SCAN's is typically off by a factor of 1.6, either way. Both missed our pass mark of 1.5. Defects nearly always lower the conductivity, so the tally of signs says little here."], "members": [{"member": "a charge of +1", "r²SCAN": 2.54, "HSE06": 2.5, "PBEsol": 2.58}, {"member": "a charge of −1", "note": "In r²SCAN the guest has moved 1.8 Å off the site of the O that it replaces, so it isn't a plain substitution, and is more like an interstitial beside a vacancy.", "r²SCAN": 7.91, "HSE06": 8.13, "PBEsol": 8.12}, {"member": "a charge of −2", "note": "In r²SCAN the guest has moved 1.2 Å off the site of the O that it replaces, so it isn't a plain substitution, and is more like an interstitial beside a vacancy.", "r²SCAN": 13.8, "HSE06": 13.8, "PBEsol": 16.1}], "agreement": {"all methods": {"on_each_member's_sign": {"agree": 3, "disagree": 0}, "on_each_pair's_order": {"agree": 3, "disagree": 0}}, "HSE06 against r²SCAN": {"on_each_member's_sign": {"agree": 3, "disagree": 0}, "on_each_pair's_order": {"agree": 3, "disagree": 0}, "mean_difference": 0.06, "mean_absolute_difference_as_percent_of_the_mean_size": 1.1, "mean_absolute_difference_in_changes_between_members_as_percent_of_their_mean_size": 2.3}, "PBEsol against r²SCAN": {"on_each_member's_sign": {"agree": 3, "disagree": 0}, "on_each_pair's_order": {"agree": 3, "disagree": 0}, "mean_difference": 0.85, "mean_absolute_difference_as_percent_of_the_mean_size": 10.5, "mean_absolute_difference_in_changes_between_members_as_percent_of_their_mean_size": 20.1}}}, {"quantity": "the fall in the conductivity, as a mean over directions, at 300 K with 1e20 defects per cm³, in per cent", "methods_and_checks": ["Each value is from VASP's force constants in that method, our T-matrix for one defect, and phono3py's Boltzmann equation, with our own sum over the three lowest branches. HSE06 and PBEsol take part of their force constants from r²SCAN, so the three aren't independent. Scattering by free carriers is left out, and for dopants that give them the measured added resistivity is typically four times r²SCAN's. For other impurities r²SCAN's is typically off by a factor of 1.6, either way. Both missed our pass mark of 1.5. Defects nearly always lower the conductivity, so the tally of signs says little here."], "members": [{"member": "a charge of +1", "r²SCAN": 9.0, "HSE06": 8.4, "PBEsol": 8.5}, {"member": "a charge of −1", "note": "In r²SCAN the guest has moved 1.8 Å off the site of the O that it replaces, so it isn't a plain substitution, and is more like an interstitial beside a vacancy.", "r²SCAN": 23.5, "HSE06": 23.0, "PBEsol": 22.6}, {"member": "a charge of −2", "note": "In r²SCAN the guest has moved 1.2 Å off the site of the O that it replaces, so it isn't a plain substitution, and is more like an interstitial beside a vacancy.", "r²SCAN": 34.9, "HSE06": 33.6, "PBEsol": 36.7}], "agreement": {"margin": 1.0, "all methods": {"on_each_member's_sign": {"agree": 3, "disagree": 0}, "on_each_pair's_order": {"agree": 3, "disagree": 0}}, "HSE06 against r²SCAN": {"on_each_member's_sign": {"agree": 3, "disagree": 0}, "on_each_pair's_order": {"agree": 3, "disagree": 0}, "mean_difference": -0.8, "mean_absolute_difference_as_percent_of_the_mean_size": 3.6, "mean_absolute_difference_in_changes_between_members_as_percent_of_their_mean_size": 3.1}, "PBEsol against r²SCAN": {"on_each_member's_sign": {"agree": 3, "disagree": 0}, "on_each_pair's_order": {"agree": 3, "disagree": 0}, "mean_difference": 0.133, "mean_absolute_difference_as_percent_of_the_mean_size": 4.7, "mean_absolute_difference_in_changes_between_members_as_percent_of_their_mean_size": 10.4}}}, {"quantity": "the guest's mean stiffness against being moved alone, as a change in per cent from that of the atom that it replaces", "methods_and_checks": ["Each value is from VASP's force constants in that method, our T-matrix for one defect, and phono3py's Boltzmann equation, with our own sum over the three lowest branches. HSE06 and PBEsol take part of their force constants from r²SCAN, so the three aren't independent. Scattering by free carriers is left out, and for dopants that give them the measured added resistivity is typically four times r²SCAN's. For other impurities r²SCAN's is typically off by a factor of 1.6, either way. Both missed our pass mark of 1.5."], "members": [{"member": "a charge of +1", "r²SCAN": -76.0, "HSE06": -75.0, "PBEsol": -76.0}, {"member": "a charge of −1", "note": "In r²SCAN the guest has moved 1.8 Å off the site of the O that it replaces, so it isn't a plain substitution, and is more like an interstitial beside a vacancy.", "r²SCAN": -53.0, "HSE06": -53.0, "PBEsol": -55.0}, {"member": "a charge of −2", "note": "In r²SCAN the guest has moved 1.2 Å off the site of the O that it replaces, so it isn't a plain substitution, and is more like an interstitial beside a vacancy.", "r²SCAN": -61.0, "HSE06": -61.0, "PBEsol": -63.0}], "agreement": {"margin": 2.0, "all methods": {"on_each_member's_sign": {"agree": 3, "disagree": 0}, "on_each_pair's_order": {"agree": 3, "disagree": 0}}, "HSE06 against r²SCAN": {"on_each_member's_sign": {"agree": 3, "disagree": 0}, "on_each_pair's_order": {"agree": 3, "disagree": 0}, "mean_difference": 0.333, "mean_absolute_difference_as_percent_of_the_mean_size": 0.5, "mean_absolute_difference_in_changes_between_members_as_percent_of_their_mean_size": 4.3}, "PBEsol against r²SCAN": {"on_each_member's_sign": {"agree": 3, "disagree": 0}, "on_each_pair's_order": {"agree": 3, "disagree": 0}, "mean_difference": -1.33, "mean_absolute_difference_as_percent_of_the_mean_size": 2.1, "mean_absolute_difference_in_changes_between_members_as_percent_of_their_mean_size": 8.7}}}]}